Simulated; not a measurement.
{"formula": "Sr2Rh3IrAs4", "space_group": "P-4m2", "property": "band gap", "method": {"name": "HSE06, without phonons or spin–orbit coupling", "program": "dft", "known_error": "In our tests HSE06 closed several narrow gaps, of up to 0.3 eV, and an optical one of 0.75 eV. A zero can also be false where the real crystal has a lower symmetry."}, "values": {"band_gap_eV": 0.0, "band_gap_with_spin_orbit_eV": null}, "structure": {"cell": {"a": 4.303, "c": 10.093}, "sites": [["Sr", "2g", 0, 0.5, 0.2575], ["Rh", "1a", 0, 0, 0], ["Rh", "2g", 0, 0.5, 0.619], ["Ir", "1b", 0.5, 0.5, 0], ["As", "1c", 0.5, 0.5, 0.5], ["As", "1d", 0, 0, 0.5], ["As", "2g", 0, 0.5, 0.8665]], "relaxed_in": "r²SCAN", "starting_structure": "a calculated one from the Alexandria database"}, "ground_state": {"method": "r²SCAN", "program": "dft", "energy_above_hull_meV_per_atom": 52, "band_gap_eV": 0.0, "band_gap_with_spin_orbit_eV": 0.0, "magnetic_order": "none"}, "notes_on_the_results": {"notes": ["HSE06 with spin–orbit coupling wasn't run, since so plain a metal would have no gap with it either."]}, "run_times": {"this_property": ["HSE06 single point with band energies (10 atoms, 147 k-points, bands at 5 k-points): 36 s on 16 vCPUs (AMD EPYC)."]}}